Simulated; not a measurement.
{"material": "amorphous SiO₂/largely crystalline HfO₂ with an oxide layer of In, at 10.9×10¹⁴ cations/cm²", "family": "thinner and thicker dipole layers between amorphous silica and largely crystalline hafnia", "design": {"dopant": "In", "codopant": null, "share": 50, "cations": 12}, "added_cations_1e14_per_cm2": {"In": 10.88}, "method": "Learned potentials made this structure. NEP89 quenched the two films, and PET-MAD relaxed them, and then, with every mass set to 25 u, melted the middle of the stack at 5000 K, held it at 3200 K for 4.5 ps, cooled it to 1400 K in 9 ps and then to 100 K, and relaxed it. r²SCAN at 500 eV (PAW, Γ point, dipole correction) then relaxed it for up to 12 steps, towards 0.12 eV/Å. Atoms tagged 0 stayed where the potentials put them, and those tagged 2 moved as one body. The undoped stacks' and crystalline oxides' values were calculated beforehand in the DFT code, with the same PAW files. A threshold shift is the vacuum step of a blank, which is the same stack with a layer of HfO₂, less this stack's. The blank's layer has as many cations as this one. What HSE06 adds to the blank is taken from a blank with eight. No cell was tested for whether bonds still join the silica to the hafnia.", "check_against_measurements": "At this dose the method failed its check. With La, Al and Y, mean shifts from the blank were 0.37 V off, where predicting no shift gives 0.29, though the three came out in the measured order. From the stack with no layer, which wasn't the check's zero, they were 0.20 V off. The measured values were interpolated or scaled from other doses, and the other elements and quantities are unchecked at this one. No measured shift was compared for In.", "limits": "There is no silicon channel, gate metal or fixed charge, and the layer was put at the interface by hand. The potentials have no explicit long-range electrostatics. PET-MAD's energies favour large dipoles more than r²SCAN's do, so it probably exaggerates differences between layers. The slab's free faces can set its gap. The melt's height is fixed by an assumed volume for each oxide, which the added thickness mostly repeats.", "note": "This is one small glass. Its step scatters from glass to glass by 0.6 to 1.2 V, depending on the layer, so only the mean of many is a prediction. A state's shares are as the DFT code divides it among the atoms, and another division would give other shares.", "zero_of_the_shifts": "The blank only adds HfO₂ to HfO₂, which should shift nothing, yet its vacuum step lies 0.41 ± 0.05 V from that of the stack with no layer, for an unknown cause. So the zero of these shifts is unsure by about that much, and those from the blank were mostly more negative than the measured ones. This layer's mean shift is negative from the blank and positive from the stack with no layer, so the calculation doesn't show which way it moves a threshold.", "threshold_shift_of_all_cells_V": {"mean": -0.212, "standard_error": 0.07, "cells": 126, "mean_from_the_stack_with_no_layer": 0.197}, "r2SCAN": {"vacuum_step_hafnia_less_silica_eV": -1.596, "slab_gap_eV": 2.32, "highest_filled_state_shares": {"O": 0.95, "Si": 0.0, "Hf": 0.03, "In": 0.02}, "lowest_empty_state_shares": {"O": 0.53, "Si": 0.04, "Hf": 0.01, "In": 0.41}, "threshold_shift_V": -0.18, "largest_force_left_eV_per_angstrom": 0.196, "dopants": {"In": {"effective_coordination_number": 4.66, "oxygen_bond_angstrom": 2.108, "share_of_its_oxygens_on_Si": 0.4, "share_of_its_oxygens_on_Hf": 0.46}}, "Si_O_Si_bridges": 41, "oxygens_on_one_Si": 14, "O_O_bonds": 0}, "structure_from_the_learned_potentials": {"cell_angstrom": [10.5, 10.5, 30.0], "elements": "O Si O Si O O O O O O Si O Si O O O O Si O Si O O O Si O O Si O O O O Si Si Si O O Si O Si O O O O O O O Si Si Si O Si O Si Si O Si O O O O Si O Si Si O O O O O O Si O O Hf O O O O O O O Hf O O Hf O O Hf Hf Hf Hf O O O O O Hf O O O O O Hf O Hf Hf Hf O Hf O Hf Hf O O O Hf O Hf Hf O O O O Hf O O O O O O Hf O O Hf O O Hf O O Hf Hf O O O O O In In O In O O In O O O In O In O O O In In O O In In O O In In O O", "tags": "100011000101101101011011100110011111000111001110001001111000010000000100112112122211122211122211212112212121122112112112212212222112221121122211111111111111111111111111111111", "positions_angstrom": [[6.99, 6.608, 12.954], [8.499, 0.38, 6.351], [6.005, 5.307, 7.943], [9.253, 5.872, 6.886], [6.997, 9.748, 12.246], [7.083, 3.554, 9.575], [2.183, 1.842, 8.132], [8.112, 10.235, 7.794], [0.698, 2.908, 6.211], [5.84, 9.192, 9.326], [9.8, 2.844, 7.058], [7.59, 6.294, 10.361], [0.998, 1.775, 9.22], [5.594, 0.103, 7.324], [1.209, 2.889, 10.402], [9.311, 0.414, 11.537], [1.512, 9.627, 7.8], [4.504, 9.078, 10.353], [10.091, 1.973, 8.395], [8.835, 7.185, 9.794], [4.404, 4.198, 9.781], [7.318, 10.379, 5.339], [7.27, 0.64, 9.975], [4.241, 4.341, 11.419], [4.234, 0.112, 10.836], [7.854, 5.862, 6.053], [1.434, 7.113, 6.036], [0.834, 9.091, 11.875], [3.098, 8.511, 9.667], [1.994, 0.681, 5.771], [9.397, 4.352, 7.424], [0.119, 7.659, 12.208], [0.473, 0.1, 11.496], [1.795, 2.693, 11.934], [5.797, 4.642, 11.776], [4.791, 8.065, 11.555], [5.011, 2.874, 6.136], [5.503, 6.865, 5.836], [4.252, 7.87, 5.843], [8.511, 8.77, 10.099], [1.172, 6.64, 12.93], [0.89, 0.36, 9.965], [9.069, 6.907, 8.149], [4.816, 9.271, 5.128], [10.137, 6.95, 10.781], [3.404, 5.44, 12.304], [7.139, 2.612, 14.225], [2.5, 8.381, 8.192], [2.096, 2.129, 6.527], [8.59, 2.023, 6.328], [2.543, 6.044, 13.566], [5.71, 4.23, 5.555], [5.738, 3.947, 8.819], [7.16, 5.554, 11.76], [6.525, 4.081, 14.584], [7.997, 9.979, 11.039], [8.736, 2.535, 14.093], [1.685, 7.072, 7.656], [0.053, 6.23, 5.918], [9.991, 10.393, 6.045], [1.025, 9.971, 6.27], [3.436, 2.954, 11.884], [6.66, 10.376, 8.506], [6.28, 5.552, 6.342], [3.852, 8.416, 7.31], [5.303, 1.534, 5.254], [3.381, 3.003, 6.102], [5.571, 2.79, 7.68], [1.128, 8.597, 5.442], [8.095, 10.251, 17.017], [5.718, 0.02, 5.701], [2.946, 6.941, 5.351], [3.292, 3.101, 20.296], [6.852, 1.202, 17.283], [6.446, 9.22, 23.053], [6.145, 3.135, 20.175], [5.023, 0.021, 17.258], [6.444, 3.973, 23.054], [0.878, 2.224, 19.981], [8.196, 3.647, 24.865], [8.196, 8.898, 24.866], [4.694, 5.087, 23.348], [2.854, 10.374, 19.244], [1.201, 0.048, 21.327], [9.981, 0.809, 20.591], [9.945, 9.221, 23.049], [1.202, 1.204, 24.812], [8.194, 10.336, 23.339], [1.456, 4.018, 19.255], [2.778, 1.234, 20.726], [7.994, 3.922, 19.494], [9.948, 1.246, 22.858], [4.696, 1.204, 24.812], [2.942, 3.974, 23.055], [8.111, 5.344, 21.216], [9.886, 5.135, 19.219], [4.696, 10.334, 23.34], [4.578, 7.987, 20.626], [1.193, 3.644, 24.872], [8.217, 10.454, 21.265], [1.85, 10.203, 16.586], [6.445, 6.497, 22.863], [2.944, 7.75, 24.444], [5.407, 2.872, 17.704], [2.944, 2.498, 24.44], [4.588, 4.103, 19.071], [9.945, 2.5, 24.44], [0.487, 4.023, 17.275], [1.523, 9.154, 18.174], [1.191, 8.898, 24.866], [1.195, 5.085, 23.347], [10.005, 6.53, 20.731], [6.48, 5.428, 19.001], [2.948, 1.251, 22.852], [8.441, 7.164, 17.084], [2.946, 6.746, 20.727], [4.691, 3.645, 24.868], [6.385, 6.75, 20.602], [4.771, 9.538, 19.055], [9.948, 3.97, 23.053], [8.188, 1.208, 24.81], [1.165, 7.659, 20.163], [1.201, 6.457, 24.816], [1.194, 10.337, 23.339], [6.355, 7.698, 15.315], [2.95, 6.5, 22.86], [2.944, 9.225, 23.058], [9.945, 6.496, 22.862], [8.197, 6.456, 24.818], [1.239, 5.225, 21.186], [6.684, 1.33, 20.82], [6.443, 1.247, 22.854], [4.696, 8.894, 24.866], [6.446, 7.748, 24.444], [4.665, 5.487, 16.877], [8.568, 2.365, 20.615], [9.945, 7.753, 24.442], [4.709, 0.372, 21.056], [6.539, 0.256, 19.181], [6.443, 2.499, 24.438], [8.197, 5.086, 23.345], [4.695, 6.454, 24.822], [10.229, 9.958, 19.047], [2.87, 3.441, 17.884], [6.529, 2.089, 12.736], [8.422, 7.68, 20.223], [10.07, 5.866, 17.027], [3.646, 0.238, 15.76], [1.118, 3.713, 12.975], [6.341, 6.748, 17.172], [6.437, 1.632, 15.315], [4.763, 5.449, 21.11], [9.756, 4.225, 13.585], [8.364, 4.407, 11.999], [3.44, 2.299, 15.185], [9.481, 5.607, 15.025], [8.235, 7.226, 14.608], [1.33, 1.175, 12.381], [7.739, 2.523, 11.113], [9.429, 8.031, 13.193], [3.447, 7.189, 14.343], [2.27, 5.168, 14.967], [8.351, 8.94, 18.511], [2.999, 6.745, 16.503], [4.503, 9.918, 14.081], [8.037, 2.769, 17.927], [5.258, 0.459, 12.527], [1.917, 3.349, 16.024], [2.946, 5.567, 19.144], [1.074, 7.33, 17.146], [5.273, 7.947, 13.52], [4.999, 3.597, 15.846], [6.283, 8.083, 18.786], [3.47, 8.238, 17.969]]}, "structure_after_r2SCAN": {"cell_angstrom": [10.5, 10.5, 30.0], "elements": "O Si O Si O O O O O O Si O Si O O O O Si O Si O O O Si O O Si O O O O Si Si Si O O Si O Si O O O O O O O Si Si Si O Si O Si Si O Si O O O O Si O Si Si O O O O O O Si O O Hf O O O O O O O Hf O O Hf O O Hf Hf Hf Hf O O O O O Hf O O O O O Hf O Hf Hf Hf O Hf O Hf Hf O O O Hf O Hf Hf O O O O Hf O O O O O O Hf O O Hf O O Hf O O Hf Hf O O O O O In In O In O O In O O O In O In O O O In In O O In In O O In In O O", "tags": "100011000101101101011011100110011111000111001110001001111000010000000100112112122211122211122211212112212121122112112112212212222112221121122211111111111111111111111111111111", "positions_angstrom": [[7.266, 6.542, 12.867], [8.499, 0.38, 6.351], [6.005, 5.307, 7.943], [9.253, 5.872, 6.886], [7.079, 9.655, 12.223], [7.053, 3.528, 9.585], [2.183, 1.842, 8.132], [8.112, 10.235, 7.794], [0.698, 2.908, 6.211], [5.903, 9.122, 9.254], [9.8, 2.844, 7.058], [7.538, 6.273, 10.238], [1.0, 1.758, 9.207], [5.594, 0.103, 7.324], [1.198, 2.809, 10.458], [9.414, 0.312, 11.471], [1.512, 9.627, 7.8], [4.577, 8.935, 10.281], [10.091, 1.973, 8.395], [8.831, 7.129, 9.774], [4.395, 4.155, 9.739], [7.318, 10.379, 5.339], [7.311, 0.573, 9.972], [4.268, 4.279, 11.355], [4.301, -0.051, 10.793], [7.854, 5.862, 6.053], [1.434, 7.113, 6.036], [0.962, 8.929, 11.615], [3.119, 8.432, 9.654], [1.994, 0.681, 5.771], [9.397, 4.352, 7.424], [0.191, 7.592, 12.127], [0.562, -0.048, 11.387], [1.902, 2.485, 11.913], [5.771, 4.718, 11.784], [4.941, 7.809, 11.353], [5.011, 2.874, 6.136], [5.503, 6.865, 5.836], [4.252, 7.87, 5.843], [8.588, 8.715, 10.067], [1.222, 6.575, 12.877], [0.914, 0.318, 9.872], [9.069, 6.907, 8.149], [4.816, 9.271, 5.128], [10.087, 6.796, 10.8], [3.291, 5.345, 12.081], [7.189, 2.392, 13.88], [2.5, 8.381, 8.192], [2.096, 2.129, 6.527], [8.59, 2.023, 6.328], [2.629, 5.976, 13.426], [5.71, 4.23, 5.555], [5.738, 3.947, 8.819], [7.204, 5.514, 11.646], [6.6, 3.749, 14.532], [8.073, 9.899, 11.019], [8.771, 2.371, 13.554], [1.685, 7.072, 7.656], [0.053, 6.23, 5.918], [9.991, 10.393, 6.045], [1.025, 9.971, 6.27], [3.506, 2.857, 11.84], [6.66, 10.376, 8.506], [6.28, 5.552, 6.342], [3.852, 8.416, 7.31], [5.303, 1.534, 5.254], [3.381, 3.003, 6.102], [5.571, 2.79, 7.68], [1.128, 8.597, 5.442], [8.221, 9.556, 16.228], [5.718, 0.02, 5.701], [2.946, 6.941, 5.351], [3.495, 2.624, 19.546], [7.042, 0.59, 16.659], [6.728, 8.696, 22.416], [6.424, 2.647, 19.614], [5.186, -0.529, 16.807], [6.725, 3.449, 22.418], [1.133, 1.726, 19.316], [8.478, 3.123, 24.228], [8.477, 8.375, 24.229], [4.975, 4.564, 22.711], [3.102, 9.952, 18.659], [1.466, -0.437, 20.69], [10.235, 0.37, 20.028], [10.226, 8.697, 22.413], [1.484, 0.681, 24.176], [8.476, 9.812, 22.703], [1.699, 3.501, 18.512], [3.012, 0.785, 20.103], [8.275, 3.375, 18.867], [10.229, 0.723, 22.222], [4.978, 0.681, 24.175], [3.224, 3.45, 22.418], [8.404, 4.796, 20.607], [10.132, 4.604, 18.616], [4.978, 9.811, 22.704], [4.894, 7.504, 20.254], [1.475, 3.121, 24.236], [8.488, 9.957, 20.647], [1.923, 9.615, 16.183], [6.727, 5.974, 22.226], [3.226, 7.227, 23.808], [5.605, 2.235, 17.236], [3.226, 1.974, 23.803], [4.894, 3.64, 18.509], [10.227, 1.977, 23.804], [0.585, 3.532, 16.616], [1.654, 8.658, 17.831], [1.472, 8.374, 24.23], [1.476, 4.562, 22.71], [10.264, 5.998, 20.141], [6.837, 4.884, 18.416], [3.229, 0.727, 22.216], [8.661, 6.798, 16.72], [3.222, 6.303, 20.074], [4.972, 3.121, 24.232], [6.688, 6.244, 20.039], [5.001, 9.02, 18.627], [10.23, 3.446, 22.417], [8.47, 0.684, 24.173], [1.39, 7.221, 19.7], [1.483, 5.934, 24.18], [1.475, 9.813, 22.703], [6.425, 7.521, 15.146], [3.231, 5.977, 22.224], [3.225, 8.702, 22.421], [10.226, 5.973, 22.226], [8.478, 5.933, 24.181], [1.501, 4.727, 20.544], [6.96, 0.83, 20.197], [6.725, 0.724, 22.217], [4.978, 8.371, 24.229], [6.728, 7.225, 23.808], [4.92, 4.962, 16.563], [8.826, 1.892, 20.076], [10.227, 7.229, 23.805], [4.988, -0.108, 20.4], [6.91, -0.35, 18.594], [6.725, 1.976, 23.801], [8.478, 4.563, 22.708], [4.977, 5.93, 24.185], [10.354, 9.496, 18.504], [3.061, 3.059, 17.034], [6.466, 2.103, 12.399], [8.66, 7.167, 19.701], [10.264, 5.46, 16.532], [3.663, -0.228, 15.444], [1.142, 3.322, 13.098], [6.611, 6.169, 16.669], [6.598, 1.152, 14.755], [5.01, 4.922, 20.409], [9.739, 4.169, 13.304], [8.421, 4.357, 11.733], [3.51, 1.764, 14.607], [9.544, 5.622, 14.612], [8.432, 7.549, 14.587], [1.501, 0.941, 12.289], [7.925, 2.424, 10.962], [9.608, 8.206, 13.118], [3.624, 6.98, 14.23], [2.411, 4.936, 14.707], [8.469, 8.538, 18.044], [3.196, 6.163, 16.378], [4.565, 9.592, 13.777], [8.261, 2.081, 17.385], [5.331, 0.387, 12.461], [1.883, 2.919, 15.179], [3.123, 5.072, 18.496], [1.25, 6.869, 16.835], [5.438, 7.726, 13.313], [4.895, 3.07, 15.509], [6.461, 7.528, 18.309], [3.592, 7.624, 17.89]]}, "run_times": ["melt and quench of 2 cells with the learned potential PET-MAD, 64 runs (174 atoms): 3,226 to 5,689 s each on 4 vCPUs (AMD EPYC, Intel Xeon).", "r²SCAN relaxation, 127 runs (174 atoms): 132 to 1,174 s each on 16 vCPUs (AMD EPYC, Intel Xeon).", "HSE06 single point, 4 runs (174 atoms): 539 to 1,012 s each on 16 vCPUs (AMD EPYC, Intel Xeon)."]}